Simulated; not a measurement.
{"formula": "Y5Au2Si2", "space_group": "Cmce", "property": "Bader charges", "method": {"name": "r²SCAN, with Bader's analysis of the density", "program": "our DFT code", "known_error": "In our tests on over 100 crystals, our DFT code's and VASP's mean charges of an element differed by 0.01 e in the median, and by about 0.3 e at most, in perchlorates, where our DFT code's match a calculation with all the electrons."}, "notes": ["Sites are numbered by element in the order of the structure's list, and are given only where an element's atoms differ by 0.05 e or more.", "A Bader charge is not an oxidation state: in a salt it's usually smaller, and in an alloy it also counts how the atoms share the space.", "Our own script averages the atoms' charges, and gives any maximum of the density on a bond between two like atoms of a non-metal or metalloid to those atoms.", "Electrons between the atoms, as in an electride, count as an atom's unless the density has a maximum there.", "The values leave out spin–orbit coupling."], "structure": {"cell": {"a": 15.439, "b": 7.502, "c": 7.511}, "sites": [["Y", "4a", 0, 0, 0], ["Y", "16g", 0.1354, 0.1789, 0.3287], ["Au", "8d", 0.2066, 0, 0], ["Si", "8f", 0, 0.1186, 0.6201]], "relaxed_in": "r²SCAN", "starting_structure": "a calculated one from the Alexandria database"}, "values": {"mean_charges_e": {"Y": 1.62, "Au": -2.08, "Si": -1.97}, "charges_of_unlike_sites_e": {"Y1": 1.54, "Y2": 1.64}, "mean_basin_volumes_Å3": {"Y": 16.7, "Au": 36.6, "Si": 30.4}}, "ground_state": {"method": "r²SCAN", "program": "our DFT code", "energy_above_hull_meV_per_atom": 34, "magnetic_order": "none"}, "run_times": {"this_property": ["Our DFT code, r²SCAN single point with Bader charges (18 atoms, 200 k-points): 24 s on 16 vCPUs (Intel Xeon)."]}}